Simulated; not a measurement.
{"formula": "Y3IrO6", "space_group": "R-3", "property": "point defect", "of": {"defect": "Ir on Y's site"}, "method": {"name": "HSE06 supercell at one k-point, with the atoms held where r²SCAN left them after a search in PBEsol, and corrected for its size", "program": "VASP 6.6.1, with our DFT code for the band gap and the permittivities, and pydefect 0.10.1 for the correction", "known_error": "This sort of defect wasn't checked systematically, but donors' levels deeper than 0.1 eV were 0.3 eV from measured ones on average, and anion vacancies' 0.5 eV."}, "notes": ["Charges from +2 to −4 were calculated, in a supercell of 60 atoms whose images lie 9.7 Å apart. There, at one mean-value k-point, away from Γ, VASP relaxed 29 defect structures with PBEsol, and then, with r²SCAN, the best at each charge that the defect held. A relaxation stops, often at its first step in the second functional, once it is predicted to gain under 4 meV more in the first or 8 meV in the second, and that gain is counted. One that runs out of steps may have up to 50 meV left. The size correction (after Kumagai and Oba) uses a static permittivity of 13.2 to 13.6 by axis.", "Where Ir has a partly filled d or f shell, its levels are less sure, since its structures and spins come from semilocal functionals, and a hybrid too can misplace such a shell.", "Each charge's spin was chosen at a k-point that splits degenerate levels, and in PBEsol unless another came close there, so a higher one may be the true one. An electron that might trap itself beside it wasn't sought. Only the nearest neighbours are listed, so longer bonds may be left out.", "The remaining notes are on the crystal's structure and ground state.", "In our tests on compounds of Rh, Ir, Pd, Pt or Au with oxygen or a halogen, the gap in r²SCAN was typically 30 to 50% narrower than HSE06's, which may itself be too wide.", "With spin–orbit coupling a gap in r²SCAN is usually too narrow, so it needn't be nearer the real one than the gap without."], "caution": "Some of these results are doubtful; see the notes after them.", "values": {"host_band_gap_eV": 3.85, "stable_charges": [1, -1, -2, -4], "transition_levels": [{"charges": "+1/-1", "above_valence_band_eV": 0.87, "below_conduction_band_eV": 2.98}, {"charges": "-1/-2", "above_valence_band_eV": 1.92, "below_conduction_band_eV": 1.93}, {"charges": "-2/-4", "above_valence_band_eV": 2.79, "below_conduction_band_eV": 1.06}]}, "structure": {"cell": {"a": 9.669, "c": 9.996}, "sites": [["Y", "18f", 0.0464, 0.267, 0.1865], ["Ir", "3a", 0, 0, 0], ["Ir", "3b", 0, 0, 0.5], ["O", "18f", 0.0305, 0.197, 0.8939], ["O", "18f", 0.0366, 0.2094, 0.4017]], "relaxed_in": "r²SCAN", "starting_structure": "a calculated one from the Alexandria database"}, "ground_state": {"method": "r²SCAN", "program": "our DFT code", "energy_above_hull_meV_per_atom": 78, "magnetic_order": "none"}, "notes_on_the_results": {"notes": ["VASP then ran HSE06 on six of the defect's structures and on the perfect cell, with the atoms held. Those are the states that were stable in r²SCAN or might become so, with any other spin that lay lowest in PBEsol but that neither of the two could hold, and the hybrid hasn't tested any other charge. The valence-band top is the perfect cell's highest level, moved by r²SCAN's step from its k-point to the true top, and the gap of 3.9 eV is HSE06's by our DFT code. These values leave out spin–orbit coupling, which narrows the ground state's gap by 0.21 eV.", "As the Fermi level rises through the gap, the defect's charge goes from +1 to −1, then −2, then −4. (+1/−1) lies 0.87 eV above the valence-band top and 2.98 eV below the conduction-band bottom. It takes more than one electron at once (negative U), and there the charge 0 lies 0.15 eV higher. (−1/−2) lies 1.92 eV above the valence-band top and 1.93 eV below the conduction-band bottom. (−2/−4) lies 2.79 eV above the valence-band top and 1.06 eV below the conduction-band bottom. It takes more than one electron at once (negative U), and there the charge −3 lies 0.40 eV higher.", "Counting from the valence-band top, the study from r²SCAN's energies, in the same gap, has (+1/0) at 1.12 eV; (0/−1) at 1.12 eV; (−1/−2) at 1.95 eV; (−2/−4) at 2.63 eV.", "At a charge of −1, with one unpaired electron and 82% of the atoms' spin on one Ir, it has 4 O at 2.04 to 2.10 Å, where Y had 6 O at 2.21 to 2.33 Å (of which 2 O are now 3.26 to 3.42 Å away), and lies 1.0 Å off the site. At a charge of +1, with one unpaired electron and 62% of the atoms' spin on one Ir, it has 6 O at 2.03 to 2.21 Å, where Y had 6 O at 2.21 to 2.33 Å. At a charge of −2, it has 4 O at 2.07 to 2.14 Å, where Y had 6 O at 2.21 to 2.33 Å (of which 2 O are now 3.30 to 3.44 Å away), and lies 1.0 Å off the site. At a charge of −4, it has 4 O at 2.04 to 2.22 Å, where Y had 6 O at 2.21 to 2.33 Å (of which 2 O are now 3.05 to 3.53 Å away), and lies 0.8 Å off the site, and one O atom has moved 1.5 Å off its site.", "At a charge of 0, HSE06 leaves a force of 0.9 eV/Å, net of any in the perfect cell, on an atom of a localised state that misses being stable by 0.15 eV, so that state might gain up to some tenths of an eV by relaxing.", "In the study in r²SCAN, the last electron at a charge of −4 is bound hardly more deeply, if at all, than one that traps itself in the perfect crystal, which gains 1.14 eV with its self-interaction avoided. So it may belong or pass to the host, and that charge may not be stable. In such a compound of Ir, HSE06's gap may be too wide as well as too narrow, and the levels' depths err with it."]}, "run_times": {"this_property": ["Our DFT code, r²SCAN single point (20 atoms, 54 k-points): 11 s on 4 vCPUs (Intel Xeon 6975P-C).", "Our DFT code, HSE06 single point with band energies (20 atoms, 54 k-points, bands at 1 k-point): 72 s on 16 vCPUs (AMD EPYC).", "Our DFT code, r²SCAN single point with band energies (20 atoms, 81 k-points, bands at 4 k-points): 7 s on 4 vCPUs (AMD EPYC).", "Our DFT code, r²SCAN DFPT Γ-point phonons, permittivity and Born charges with their ground state (20 atoms, 54 k-points, further k-points of its own for the field's response): 2.7 min on 4 vCPUs (Intel Xeon 6975P-C).", "pydefect, finite-size charge corrections, 35 runs: 2 to 3 s each on 4 vCPUs (AMD EPYC), summing to 77 s.", "Its runs, timed or not, include those on the perfect crystal, and the semilocal search for the defect's structures."]}}